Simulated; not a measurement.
{"film": "amorphous Ga–Zn oxide (Ga:Zn = 5:1)", "defect": "one H in an oxygen vacancy", "method": "Plane-wave PAW DFT in VASP 6.6.1, with the potentials In_d, Ga_d_GW, Zn, O and H, at 450 eV, in a periodic amorphous cell of about 72 metal atoms, made self-consistent at the one k-point (¼, ¼, ¼). Each run begins with a rough one in PBEsol, which in a charged cell gives a BRMIX warning, as it starts from neutral atoms. Every run is a single point at a structure that r²SCAN relaxed in our DFT code, in a cell that a learned potential had quenched. A defect's structure is a minimum from a search about one site. It needn't be the lowest there, nor its charge the stable one. The cell has one defect for about 100 O, and a uniform background cancels any charge. Its O are matched to the perfect film's by the least movement, which also names any vacant site, and a distance from the defect is from the nearest of that site and its H. r²SCAN and LAK are meta-GGAs, and HSE06 is a screened hybrid. A shift is a core electron's binding energy, as XPS sees it, less its element's mean in the perfect cell. An initial-state shift has no hole, and is that of the depth of r²SCAN's 1s level, for the metals too. A shift with the hole comes from the cost in total energy of taking an electron from one atom's O 1s, In 3d, Ga 2p or Zn 2p shell and out of the cell, while the valence electrons relax, without spin, and the atoms and the other core electrons are held. That cost less the 1s level's depth is set against its mean over eight O, or two atoms of that metal, drawn at random from the perfect cell, and the difference is added to the initial-state shift. A defect's cell is aligned with the perfect one on the levels of the half of the atoms that lie furthest from the defect. The atoms described are any hydroxyl's O, the nearest metal to any H on metal and, where electrons are trapped, the nearby metal or pair of metals whose spheres gain most s electrons in r²SCAN. Beside an H, those must also match the metals that hold the electrons in our DFT code. If that leaves no O or no metal, the most changed one is added, which is that within 4 Å whose 1s level the defect moves most, up or down. In, Ga and Zn count as bonded to O within 2.65, 2.35 and 2.5 Å, and to H within 2.45, 2.2 and 2.25, and H to O within 1.3.", "film's_making": "The film is modelled by 8 cubic, periodic and stoichiometric cells of 174 atoms, with no surface and no hydrogen of their own. A learned potential cooled each from a melt, at 10 K/ps from 1,900 to 700 K, at no pressure. r²SCAN relaxed the cells to zero pressure, though a cube keeps a shear stress of about 1 GPa, and aged them: it put a vacancy (neutral, and +2) or a proton at each O, or a hydride beside each metal atom, relaxed, undid that and relaxed again, and kept any form that was over 0.04 eV lower with no O–O or metal–metal bond. A wider search can still find lower ones. A sputtered or ALD film isn't made so, and its structure may differ.", "known_errors": "An initial-state shift can have the wrong sign beside a defect: in our first 450 or so defects, r²SCAN's hole added 0.4 to 1.0 eV at a hydroxyl, and took 0.3 to 1.0 eV from a metal with trapped electrons, 0.2 ± 0.1 from a hydride's metal and 0.1 ± 0.2 from an O beside a vacancy. Beside a charged defect that was alone, with no free carriers, the shifts would be roughly 0.2 eV higher for each positive charge and lower for each negative one, which can be 100% of them, and that isn't added. The few drawn atoms leave the zero of the shifts with a hole unsure by about 0.04 eV, or 8% of a shift of 0.5 eV. In five defects' cells, a cutoff of 600 eV or four k-points moved r²SCAN's shifts by at most 0.01 eV, or 2% of their mean size. Between gases, such shifts were within about 5% of those of PySCF with all electrons, though each metal had only two or three gases. No larger cell was tried, and no second code has repeated a film.", "lab_check": "Against hydroxyls' measured O 1s shifts in eight crystalline hydroxides and oxyhydroxides, r²SCAN's were 14% (0.16 eV) off on average, mostly too small, which passes our bar of 25%. LAK's and HSE06's were 12% off. In amorphous InGaZnO₄, ZnGa₂O₄ and ZnAl₂O₄, seven separations of O 1s from a metal's line, less the same in that metal's own oxide, were 92% (0.23 eV) off in r²SCAN, which misses that bar, though the sources themselves scatter by 0.1 to 0.3 eV. The shifts of metal–metal bonds in GaSe and InSe had the right sign and were 33% too small, but are too few for a test. No shift at a vacancy or a hydride was checked.", "series": "XPS shifts: single H atoms in oxygen vacancies in amorphous Ga–Zn oxide (Ga:Zn = 5:1)", "cell": {"name": "cell 4, site 165", "atoms_with_no_defect": "Ga60 Zn12 O102", "side_Å": 12.78, "film's_density_g/cm³": 5.2}, "charge": "+1", "hydrogen_is": "H on metal", "metals_about_the_vacant_site_in_the_perfect_film": "Ga3", "atoms_within_4_Å_of_the_defect_or_described_below,_by_their_numbers_in_this_cell,_xyz_in_Å": "the vacant site: 0.08 -0.37 -0.14; H 173: 0.00 0.00 0.00; Ga 40: 0.18 -1.18 1.20; Ga 28: -1.28 0.98 -0.12; O 75: -0.40 -2.49 -0.23; O 159: 2.02 -1.09 0.67; Ga 43: 2.20 -0.20 -1.08; O 162: 2.20 1.36 -0.01; O 89: -2.66 -0.21 0.09; O 110: -0.96 2.28 1.10; O 153: -0.51 -0.07 2.72; O 73: -1.15 1.90 -1.70; O 94: 1.26 0.45 -2.55; Ga 32: -1.29 -2.65 -1.84; O 95: 0.50 -2.71 2.13; O 134: 2.10 -2.26 -2.14; O 79: -2.11 -1.24 -2.64; Zn 69: 3.07 0.63 1.68; Ga 33: 0.62 -3.92 0.45; Ga 0: -0.02 1.68 -3.26; Ga 5: -3.44 -0.52 -1.58; Zn 66: 0.53 3.46 1.68; Ga 23: 0.49 1.24 3.72", "about_this_form": ["The film doesn't go back once this defect is undone, so its changes include a lasting rearrangement."], "atoms": [{"line": "O 1s of atom 134", "is": "the most changed O within 4 Å", "neighbours_(and_how_many_O_each_metal_has)": "Ga at 1.82 Å (4 O), Ga at 1.84 Å (5 O), Ga at 2.31 Å (5 O)", "from_the_defect_Å": 3.41, "in_the_perfect_film": "Ga at 1.75 Å (4 O), Ga at 1.79 Å (5 O)", "moved_from_there_Å": 0.7, "initial-state_shift_in_r²SCAN_eV": -0.59, "of_which_the_change_from_the_perfect_film_eV": 0.91, "shift_with_the_hole_eV": {"r²SCAN": -0.68, "LAK": -0.67, "HSE06": -0.69}}, {"line": "Ga 2p of atom 28", "is": "the nearest metal to an H on metal", "neighbours": "O at 1.81, 1.83 and 1.83 Å; H at 1.62 Å; nearest metal Ga at 2.93 Å", "from_the_defect_Å": 1.62, "in_the_perfect_film": "O at 1.82, 1.83, 1.84 and 1.86 Å; nearest metal Ga at 3.04 Å", "moved_from_there_Å": 0.19, "initial-state_shift_in_r²SCAN_eV": 0.29, "of_which_the_change_from_the_perfect_film_eV": 0.27, "shift_with_the_hole_eV": {"r²SCAN": 0.07, "LAK": 0.05, "HSE06": 0.08}}], "other_atoms_within_4_Å": {"columns": "the atom (and its neighbours), its distance from the defect in Å, its initial-state shift in r²SCAN, and the change in that from the perfect film, in eV", "rows": ["Ga 40 (4 O and 1 H, was 4 O) 1.57 0.65 0.53", "O 75 (Ga3) 2.18 0.27 0.39", "O 159 (Ga3Zn, was Ga2Zn) 2.22 0.17 0.60", "Ga 43 (5 O, was 4 O) 2.33 0.04 0.17", "O 162 (Ga2Zn) 2.58 -0.58 -0.34", "O 89 (Ga2Zn) 2.67 -0.15 -0.37", "O 110 (Ga2Zn) 2.71 -0.03 -0.12", "O 153 (Ga3) 2.77 0.69 -0.27", "O 73 (Ga3) 2.79 0.29 0.31", "O 94 (Ga3) 2.81 -0.10 0.12", "Ga 32 (4 O) 3.15 0.15 0.14", "O 95 (Ga3) 3.29 -0.28 -0.23", "O 79 (Ga2Zn) 3.43 0.06 0.06", "Zn 69 (5 O, was 4 O) 3.56 -0.22 -0.04", "Ga 33 (5 O) 3.65 0.14 0.11", "Ga 0 (5 O) 3.67 0.02 0.34", "Ga 5 (4 O) 3.81 -0.37 -0.34", "Zn 66 (4 O) 3.88 -0.28 -0.66", "Ga 23 (4 O) 3.95 -0.18 -0.27"]}, "initial-state_shifts_in_r²SCAN_of_the_cell's_101_O": {"mean_change_from_the_perfect_film_of_the_11_within_4_Å_eV": 0.1, "greatest_eV": {"here": 1.07, "at_the_same_sites_in_the_perfect_film": 0.96}, "number_over_+0.8_eV": {"here": 5, "at_the_same_sites_in_the_perfect_film": 2}}, "rough_addition_to_the_shifts_beside_the_defect_if_it_were_alone,_with_no_background_or_free_carriers,_as_a_point_charge_in_the_film's_calculated_static_permittivity_eV": 0.24, "mean_seconds_for_one_hole_on_16_vCPUs,_with_the_last_two_starting_from_r²SCAN's_orbitals": {"the start in PBEsol": 304, "r²SCAN": 361, "LAK": 394, "HSE06": 2984}, "run_times": ["r²SCAN ground state, with core levels and field gradients, in VASP, 2 runs (174 atoms): 527 to 544 s each on 16 vCPUs (Intel Xeon).", "single points with a core hole in r²SCAN, then LAK, then HSE06, in VASP, 2 runs (174 atoms): 3,997 to 4,093 s each on 16 vCPUs (AMD EPYC).", "LAK ground state, with core levels and field gradients, in VASP (174 atoms): 670 s on 16 vCPUs (AMD EPYC).", "HSE06 ground state, with core levels and field gradients, in VASP (174 atoms): 3,952 s on 16 vCPUs (AMD EPYC)."]}